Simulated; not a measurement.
{"material": "amorphous Si₅₇Ge₂₉Ca₁₄ oxide", "nominal_atomic_percent": {"Ca": 4.9, "Ge": 10.14, "O": 65.03, "Si": 19.93}, "how_its_cells_were_made": "The learned potential PET-MAD-S 1.6 cooled 6 melts of about 100 atoms (starting temperature 3900 to 4400 K) at 86 to 97 K/ps, with its pressure corrected to DFT's, to 45% of their starting temperature, and then to 300 K in a few ps. VASP, in r²SCAN+rVV10 without spin, then relaxed each glass's atoms and volume at 0 K. Springs kept the hot anions from pairing. So fast a quench leaves more disorder than a real glass has, and the composition may really crystallise or unmix.", "cells": 6, "density": {"method": "The volume that VASP's r²SCAN+rVV10 gave after the learned potential's quench.", "known_error": "It was 4% from the measured density (root mean square) in 45 oxide glasses and dense films.", "g_per_cm3": 2.93}, "thermal_conductivity": {"method": "Calculated by the harmonic theory of Allen and Feldman, in r²SCAN+rVV10 without spin, by our plane-wave PAW DFT code. That relaxed each cell's atoms again at its volume, to 0.003 eV/Å, and found its force constants by perturbation theory, at 500 eV and Γ. They were interpolated to 4×4×4 wavevectors, with the long-ranged forces of the Born charges. A mode's diffusivity sums its couplings to the others by the heat flux, and we gave that sum's delta function a Gaussian's standard deviation of 1.3 to 1.4 meV, which is four spacings of the lower half of the modes. The modes have Bose–Einstein statistics, and the structure is frozen at every temperature. Anharmonicity, the long free paths of sound waves, any electrons' heat and a film's interfaces are left out.", "known_error": "It usually reads low, and it failed its check on films. For about 55 bulk oxide glasses at room temperature, it gave a median 0.8 of the measured value, and 0.65 to 1.1 for eight in ten. About a quarter of those were measured as diffusivities, which we multiplied by our own heat capacities. For 19 oxide and nitride films the median was 0.8 too, but that range was 0.5 to 1.6, and it predicted the changes between one laboratory's films no better than assuming none. In–Zn and In–Ga–Zn oxides read 0.45 to 0.75, and no oxide of Hf or Zr could be checked. Other temperatures are nearly unchecked, and the cold values can be much lower still, as Si₃N₄'s was at 100 K.", "numerical_tests": "In tests on three to fourteen oxide cells each, other k-points, a higher cutoff or HSE06 moved the value at 300 K by under 2%. Twice the atoms moved Al₂O₃'s by 2%, and SiO₂'s by −1 ± 8%. VASP's force constants, with our own sum, agreed within 3% in two cells.", "cautions": ["Some of these results are doubtful; see the notes after them."], "at_300_k_w_per_m_k": 0.727, "its_standard_error_over_the_cells": 0.03, "by_cell_at_300_k_w_per_m_k": {"1": 0.709, "2": 0.713, "3": 0.811, "4": 0.641, "5": 0.831, "6": 0.659}, "thermal_diffusivity_at_300_k_mm2_per_s": 0.39, "by_temperature_w_per_m_k": {"100 K": 0.417, "150 K": 0.547, "200 K": 0.629, "250 K": 0.686, "300 K": 0.727, "400 K": 0.784, "500 K": 0.82, "600 K": 0.843}, "notes_on_the_results": {"cautions": ["In cells 3 and 4, some interpolated modes away from Γ are imaginary, and are left out."]}}, "minimum_thermal_conductivity": {"method": "Cahill and Pohl's formula, for comparison, with the speeds of sound from Voigt's averages of VASP's r²SCAN+rVV10 elastic constants. For those a learned potential proposed how the ions follow a strain.", "known_error": "For about 75 oxides and nitrides, the value at 300 K was a median 1.0 times the measured one, and 0.7 to 1.6 for eight in ten. Such cells' Young's moduli average about a fifth under the measured ones, so the speeds are probably a tenth low.", "longitudinal_and_transverse_speeds_km_per_s": [4.97, 2.84], "at_300_k_w_per_m_k": 0.9, "at_high_temperature_w_per_m_k": 1.0}, "thermodynamics": {"method": "Our harmonic sums over the same r²SCAN+rVV10 modes of our DFT code, at constant volume.", "known_error": "They weren't checked against measurements. They leave out anharmonicity, expansion, the glass transition and the configurational entropy.", "heat_capacity_j_per_g_k": {"100 K": 0.253, "150 K": 0.381, "200 K": 0.484, "250 K": 0.567, "300 K": 0.636, "400 K": 0.738, "500 K": 0.804, "600 K": 0.849}, "vibrational_entropy_at_300_k_j_per_k_and_mole_of_atoms": 16.6, "zero_point_energy_mev_per_atom": 91.9}, "vibrations": {"method": "Our sums over the same harmonic r²SCAN+rVV10 modes and Allen–Feldman diffusivities of our DFT code, with the cells pooled. A participation ratio is 1 where all atoms share a mode's energy equally.", "known_error": "They weren't checked against measurements. In four cells of various glasses, VASP's wavenumbers agreed within about 5 cm⁻¹ (root mean square). So small a cell describes the lowest band poorly, and overstates a localised mode's participation ratio.", "columns": ["per cent of the modes", "their mean diffusivity in mm²/s", "per cent of the conductivity at 300 K", "their mean participation ratio at Γ", "per cent of the infrared intensity at Γ, by the Born charges of every cell"], "by_wavenumber_per_cm": {"0 to 100": [7.8, 0.775, 23.8, 0.41, 0.4], "100 to 200": [14.3, 0.577, 31.4, 0.43, 1.5], "200 to 300": [14.6, 0.409, 21.1, 0.42, 4.9], "300 to 400": [12.4, 0.272, 10.7, 0.41, 6.3], "400 to 500": [10.5, 0.209, 6.0, 0.35, 8.0], "500 to 600": [6.5, 0.149, 2.2, 0.24, 4.6], "600 to 700": [6.0, 0.114, 1.3, 0.21, 4.1], "700 to 800": [5.6, 0.116, 1.0, 0.17, 6.6], "800 to 900": [4.9, 0.089, 0.5, 0.1, 12.3], "900 to 1000": [5.5, 0.123, 0.6, 0.11, 18.4], "1000 to 1100": [7.2, 0.194, 0.9, 0.16, 22.8], "1100 to 1200": [4.0, 0.211, 0.4, 0.12, 8.0], "1200 to 1300": [0.8, 0.148, 0.0, 0.04, 2.1]}}, "dielectric_response": {"method": "Perturbation theory in r²SCAN+rVV10 by our DFT code, on a shifted 2×2×2 mesh, with the ions' part from the harmonic modes at Γ. One soft mode can dominate that part in a cell, so these are medians over every cell.", "known_error": "These weren't themselves checked against measurements. In 356 oxide cells both constants were a median 2% above those of a method in VASP, whose static constant erred by about 25% against measured oxides. That one was 1.6 to 1.8 times too high for five of nine films with much La or Zr, and only 0.4 to 0.6 of the four highest measured constants, those of Nb₂O₅, SrTa₂O₆, LaLuO₃ and a bismuth borate.", "electronic_dielectric_constant": 2.47, "static_dielectric_constant": 6.24, "mean_born_charges_e": {"Ca": 2.35, "Ge": 3.25, "O": -1.67, "Si": 3.18}}, "run_times": ["r²SCAN+rVV10 relaxation, perturbation theory with a field and Allen–Feldman sums in our DFT code, 6 runs (100 to 103 atoms): 394 to 492 s each on 16 vCPUs (AMD EPYC)."]}